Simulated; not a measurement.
{"formula": "Mn4(PO4)3", "space_group": "Cc", "property": "Bader charges", "method": {"name": "r²SCAN+U (U = 1.7 eV on Mn), with Bader's analysis of the density", "program": "our DFT code", "known_error": "In our tests on over 100 crystals, our DFT code's and VASP's mean charges of an element differed by 0.01 e in the median, and by about 0.3 e at most, in perchlorates, where our DFT code's match a calculation with all the electrons."}, "notes": ["Sites are numbered by element in the order of the structure's list, and are given only where an element's atoms differ by 0.05 e or more.", "A Bader charge is not an oxidation state: in a salt it's usually smaller, and in an alloy it also counts how the atoms share the space.", "Our own script averages the atoms' charges, and gives any maximum of the density on a bond between two like atoms of a non-metal or metalloid to those atoms.", "The remaining notes are on the crystal's structure and ground state.", "In our tests on oxides of divalent Mn or Ni, the gap in r²SCAN with a U was mostly too narrow, by up to 1.8 eV.", "r²SCAN+U can choose the wrong magnetic order, or give one to a crystal that really has none."], "caution": "The crystal's structure or ground state is in some doubt; see the notes after the results.", "structure": {"cell": {"a": 12.279, "b": 12.614, "c": 6.446, "beta": 115.66}, "sites": [["Mn", "4a", 0, 0.0074, 0], ["Mn", "4a", 0.0177, 0.252, 0.2028], ["Mn", "4a", 0.2342, 0.3462, 0.0739], ["Mn", "4a", 0.3024, 0.1409, 0.8202], ["P", "4a", 0.0162, 0.2054, 0.6985], ["P", "4a", 0.2569, 0.3981, 0.5809], ["P", "4a", 0.2708, 0.1198, 0.297], ["O", "4a", 0.0569, 0.2776, 0.9089], ["O", "4a", 0.1101, 0.1264, 0.6864], ["O", "4a", 0.1344, 0.1114, 0.2434], ["O", "4a", 0.1934, 0.34, 0.3471], ["O", "4a", 0.2009, 0.5082, 0.5573], ["O", "4a", 0.2379, 0.3316, 0.7607], ["O", "4a", 0.2822, 0.1996, 0.1186], ["O", "4a", 0.3174, 0.0155, 0.2559], ["O", "4a", 0.3452, 0.1667, 0.537], ["O", "4a", 0.3958, 0.4088, 0.6527], ["O", "4a", 0.4226, 0.3758, 0.2138], ["O", "4a", 0.4687, 0.2278, 0.979]], "relaxed_in": "r²SCAN+U (U = 1.7 eV on Mn)", "starting_structure": "a calculated one from the Materials Project"}, "values": {"mean_charges_e": {"Mn": 1.69, "P": 3.87, "O": -1.53}, "charges_of_unlike_sites_e": {"Mn1": 1.57, "Mn2": 1.61, "Mn3": 1.93, "Mn4": 1.63, "O1": -1.54, "O2": -1.55, "O3": -1.56, "O4": -1.51, "O5": -1.47, "O6": -1.52, "O7": -1.46, "O8": -1.54, "O9": -1.55, "O10": -1.57, "O11": -1.54, "O12": -1.55}, "mean_basin_volumes_Å3": {"Mn": 10.2, "P": 2.8, "O": 14.1}}, "ground_state": {"method": "r²SCAN+U", "program": "our DFT code", "energy_above_hull_meV_per_atom": 12, "magnetic_order": "ferrimagnetic", "kind_of_order_is_decided_in_this_method": false}, "notes_on_the_results": {"notes": ["The basins leave out 3% of the cell, where the density is under 0.001 electrons per bohr³.", "The remaining notes are on the crystal's structure and ground state.", "The crystal's relaxation moved far from the starting structure.", "The magnetic order is undecided, since the lowest states are too close to rank with confidence."]}, "run_times": {"this_property": ["Our DFT code, r²SCAN+U single point with Bader charges (38 atoms, 90 k-points, spin-polarised): 4.2 min on 16 vCPUs (AMD EPYC)."]}}